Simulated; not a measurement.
{"formula": "Zr2CoGa8", "space_group": "P4/mmm", "property": "optical response and colour of a metal", "method": {"name": "r²SCAN", "program": "dft", "known_error": "In our tests on 21 metals, its reflectance near 633 nm missed the measured one by 4 percentage points in the median, but by 19 to 28 in copper, TiN and AuAl₂, and in an earlier test by 38 in VN."}, "notes": ["The spectrum is that of independent particles, without local fields or spin–orbit coupling. The free electrons' damping isn't calculated, but taken as 0.1 eV. The transitions between bands are smeared by 0.1 eV, and their lifetimes, which would smooth peaks and dips, are left out.", "A reflectance is a flat surface's at normal incidence, and the colour is that of its mirror reflection in daylight. They and ε are means over polarisations. The film is free-standing and has that mean ε, and the sunlight is AM1.5G. The sphere is far smaller than the wavelength, and a value for a range is a mean over photon energy. The dip is the lowest clear local minimum from 390 to 750 nm, and its place is only rough.", "The lowest plasmon is taken as the first energy at which ε₁ rises through zero with an ε₂ under 2, or under 5 if that zero is sharp. The strongest peak of energy loss can lie far higher. Over 8 eV ε₁ often grazes zero, so the plasmon can be many eV wide, and another zero could have counted. Its energy hasn't been tested against measurement.", "The remaining notes are on the crystal's structure and ground state.", "r²SCAN puts the magnetic metals Cr, Fe and Co too low in energy beside many of their compounds, so one that has been made can seem unstable, most of all where that element is among its competing phases."], "structure": {"cell": {"a": 4.098, "c": 10.668}, "sites": [["Zr", "2g", 0, 0, 0.3107], ["Co", "1a", 0, 0, 0], ["Ga", "2e", 0, 0.5, 0.5], ["Ga", "2h", 0.5, 0.5, 0.3068], ["Ga", "4i", 0, 0.5, 0.12]], "relaxed_in": "r²SCAN", "starting_structure": "a calculated one from the Alexandria database"}, "values": {"unscreened_plasma_energy_of_free_electrons_eV": 5.02, "least_unscreened_plasma_energy_over_polarisations_eV": 3.39, "polarisation_of_plasmon_and_onset": "across c", "lowest_plasmon_eV": 15.27, "interband_onset_eV": null, "reflectance_percent": {"450 nm": 51, "550 nm": 56, "633 nm": 54, "650 nm": 54}, "permittivity_at_633_nm": {"ε1": 1.9, "ε2": 23}, "dip_in_reflectance": {"wavelength_nm": 460, "reflectance_percent": 51}, "interband_ε2": {"0.5 eV": 60, "0.75 eV": 46, "1 eV": 37, "1.25 eV": 33, "1.5 eV": 24, "2 eV": 23, "3 eV": 21, "5 eV": 12}, "colour_CIELAB": {"L*": 79, "a*": 0, "b*": 3, "C*": 3}, "sunlight_absorbed_by_an_opaque_piece_percent": 38, "daylight_through_a_10_nm_film_percent": 20, "width_of_hyperbolic_range_eV": 0.0, "absorption_of_a_small_sphere_in_water_um2_per_um3": {"400 to 700 nm": 12, "700 to 1350 nm": 5.1}, "mean_interband_ε2_from_800_to_2500_nm": 39}, "ground_state": {"method": "r²SCAN", "program": "dft", "energy_above_hull_meV_per_atom": 9, "magnetic_order": "none"}, "notes_on_the_results": {"notes": ["The free electrons' plasma energy is 5.02 eV (5.7 across c and 3.4 along c). The plasmon is given for light polarised across c, where the crystal conducts best. That polarisation's ε₁ first rises through zero at 1.79 eV, but with an ε₂ of 17 that is too damped to count as a plasmon. The lowest zero that is sharp, or has little loss, is the plasmon at 15.27 eV.", "For light polarised across c, the ε₂ of the transitions between bands is already over 1 at 0.3 eV, the lowest energy that is looked at, so no onset is given. A clear window, in which it stays under 1 just above the plasmon, is looked for only where the plasmon lies under 5 eV.", "At 633 nm, depending on the polarisation, it reflects 51% across c and 60% along c, a contrast of 8 points by the unrounded values.", "The absorption of a small sphere of it in water has no strong, clear peak between 0.5 and 5 eV, but rises to 46 μm² per μm³ by 5 eV. The sphere's plasmon needs ε₁ near −3.5 and a small ε₂.", "From 2.37 eV to 3.22 eV, ε₁ is negative for one polarisation and positive for another, and that is the widest of several such stretches. But to count as hyperbolic it has to be larger in size than ε₂ in both, and no such range is 0.05 eV wide. Within that stretch it comes nearest at 2.52 eV, where ε is 2.6 + 16i across c and −3.5 + 22i along c."]}, "run_times": {"this_property": ["r²SCAN single point with independent-particle optics (11 atoms, 324 k-points, 162-point k-mesh for the optics, 143 bands, k·p interpolation between the k-points): 2.0 min on 4 vCPUs (AMD EPYC)."]}}